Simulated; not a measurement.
{"formula": "AgPbCdO4", "space_group": "Imma", "property": "magnetic ground state among collinear orders", "method": {"name": "r²SCAN", "program": "dft", "known_error": "On oxides and halides that come out as metals without a U in our tests, it told rightly whether a magnet has a net moment or is an antiferromagnet in 25 of 44, and gave moments to 32 of 38 that have no magnetic order. Its competing phases and elements may have used any of our builds. Put on one zero, their energies agreed within 0.13 meV per atom in nine of ten, but about one magnetic run in fifty ended in another state."}, "notes": ["The moments are spins alone, and a site's is that within a sphere whose radius is about 0.4 of its atom's shortest bond.", "A label such as O1 counts that element's sites, in the structure's order.", "The values with spin–orbit coupling rest on a further run, with no atom moved and the spins started along c. All the others leave it out.", "Without a U, r²SCAN can turn an insulating oxide or halide with moments into a metal.", "r²SCAN can give a metal moments that are too large, or that the real one lacks, and can choose the wrong order."], "caution": "Some of these results are doubtful; see the notes after them.", "values": {"magnetic_order": "antiferromagnetic", "kind_of_order_is_decided_in_this_method": true, "net_moment_μB_per_formula_unit": 0.0, "site_moments_μB": {"Ag": [0.43, -0.43], "O1": [0.24, -0.24, 0.0]}, "with_spin_orbit": {"sizes_of_spin_moments_μB": {"Ag": 0.43, "O": {"from": 0.0, "to": 0.24}}}, "without_it_on_the_same_k_points": {"sizes_of_spin_moments_μB": {"Ag": 0.43, "O": {"from": 0.0, "to": 0.24}}}, "list_of_orders": [{"order": "spins opposed in none of the Ag–Ag pairs at 3.13 Å, half at 6.00 Å and all at 6.56 Å", "energy_meV_per_magnetic_atom": -3.9}, {"order": "the ground state's order (spins opposed in half of the Ag–Ag pairs at 3.13 Å, half at 6.00 Å and all at 6.56 Å)", "energy_meV_per_magnetic_atom": -2.2}, {"order": "parallel spins", "energy_meV_per_magnetic_atom": 0}, {"order": "spins opposed in none of the Ag–Ag pairs at 3.13 Å, all at 6.00 Å and none at 6.56 Å", "energy_meV_per_magnetic_atom": 2.3}, {"order": "spins opposed in all of the Ag–Ag pairs at 3.13 Å, half at 6.00 Å and all at 6.56 Å", "energy_meV_per_magnetic_atom": 17.9}]}, "structure": {"cell": {"a": 6.297, "b": 6.554, "c": 10.013}, "sites": [["Ag", "4c", 0.25, 0.25, 0.25], ["Pb", "4a", 0, 0, 0], ["Cd", "4e", 0, 0.25, 0.6522], ["O", "8h", 0, 0.0261, 0.2198], ["O", "8i", 0.2295, 0.25, 0.9868]], "relaxed_in": "r²SCAN", "starting_structure": "a calculated one from the Alexandria database"}, "ground_state": {"method": "r²SCAN", "program": "dft", "energy_above_hull_meV_per_atom": 61}, "notes_on_the_results": {"notes": ["By their coarse meshes of k-points, the list's energies can be several meV off.", "Spins are opposed in half of the Ag–Ag pairs at 3.15 Å. The spins form (110) layers 2.3 Å apart, two up and two down.", "This is the lowest state found from ten collinear starts. The list's distances and energies, per Ag, are from rougher runs with fewer k-points, on the structure relaxed from parallel spins. With the two compared states relaxed and with the full k-points, this state lies 5.0 meV per Ag below parallel spins. The order that is lowest in the list ends 0.7 meV per Ag above this one. The list leaves out further states, from +2.8 up.", "In its magnetic order, a distortion shifts atoms by up to 0.02 Å, which is averaged out in the structure that is given."]}}